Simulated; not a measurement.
{"formula": "Mg2ScUN4", "space_group": "P2/m", "property": "magnetic ground state among collinear orders", "method": {"name": "r²SCAN", "program": "dft", "known_error": "On compounds of Ce, Yb and the actinides in our tests, it told rightly whether a magnet has a net moment or is an antiferromagnet in 29 of 41, and gave moments to 30 of 43 that have no magnetic order. Its competing phases and elements may have used any of our builds. Put on one zero, their energies agreed within 0.13 meV per atom in nine of ten, but about one magnetic run in fifty ended in another state."}, "notes": ["The moments are spins alone, and a site's is that within a sphere whose radius is about 0.4 of its atom's shortest bond.", "A label such as N1 counts that element's sites, in the structure's order.", "The values with spin–orbit coupling rest on a further run, with no atom moved and the spins started along c. All the others leave it out. A small change in an actinide's spin doesn't show that the coupling matters little.", "A partly filled 5f shell has several states in r²SCAN, and a calculation can end in one that is up to 0.1 eV per atom above the lowest, with another gap and another ranking of the magnetic orders. In our tests against measurement, r²SCAN bound U₂N₃ too strongly, by 0.12 to 0.15 eV per atom, though it had UN's formation energy right.", "The moments on uranium are the spins alone, without the orbital moment, which opposes the spin and is usually as large or larger. The real moments on uranium, and their order, may be quite different, or they may vanish.", "r²SCAN puts the filled 5f levels of uranium too high and the empty ones too low, so the real gap may be much wider than r²SCAN's.", "With spin–orbit coupling a gap in r²SCAN is usually too narrow, so it needn't be nearer the real one than the gap without."], "caution": "Some of these results are doubtful; see the notes after them.", "values": {"magnetic_order": "antiferromagnetic", "kind_of_order_is_decided_in_this_method": true, "net_moment_μB_per_formula_unit": 0.0, "site_moments_μB": {"U": [0.86, -0.86], "N1": [0.03, -0.03]}, "with_spin_orbit": {"sizes_of_spin_moments_μB": {"U": 0.79}}, "without_it_on_the_same_k_points": {"sizes_of_spin_moments_μB": {"U": 0.86}}, "list_of_orders": [{"order": "the ground state's order (spins opposed in all of the U–U pairs at 3.33 Å, none at 5.45 Å and none at 5.61 Å)", "energy_meV_per_magnetic_atom": -18.2}, {"order": "spins opposed in all of the U–U pairs at 3.33 Å, all at 5.45 Å and none at 5.61 Å", "energy_meV_per_magnetic_atom": -17.2}, {"order": "spins opposed in all of the U–U pairs at 3.33 Å, none at 5.45 Å and all at 5.61 Å", "energy_meV_per_magnetic_atom": -13.1}, {"order": "spins opposed in all of the U–U pairs at 3.33 Å, all at 5.45 Å and all at 5.61 Å", "energy_meV_per_magnetic_atom": -11.9}, {"order": "parallel spins", "energy_meV_per_magnetic_atom": 0}]}, "structure": {"cell": {"a": 5.447, "b": 3.325, "c": 5.613, "beta": 108.64}, "sites": [["Mg", "1a", 0, 0, 0], ["Mg", "1f", 0, 0.5, 0.5], ["Sc", "1e", 0.5, 0.5, 0], ["U", "1g", 0.5, 0, 0.5], ["N", "2m", 0.2663, 0, 0.7495], ["N", "2n", 0.2562, 0.5, 0.2511]], "relaxed_in": "r²SCAN", "starting_structure": "a calculated one from the Alexandria database"}, "ground_state": {"method": "r²SCAN", "program": "dft", "energy_above_hull_meV_per_atom": 31}, "notes_on_the_results": {"notes": ["By their coarse meshes of k-points, the list's energies can be several meV off.", "Spins are opposed in all of the U–U pairs at 3.32 Å. The spins form alternating (010) layers, 3.3 Å apart.", "This is the lowest state found from ten collinear starts. The list's distances and energies, per U, are from rougher runs with fewer k-points, on the structure relaxed from parallel spins. With the two compared states relaxed and with the full k-points, this state lies 18.3 meV per U below parallel spins. The list leaves out further states, from −6.1 up."]}}